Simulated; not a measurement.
{"formula": "HoTaO4", "space_group": "C2/c", "property": "point defect", "of": {"defect": "Cl on O's site", "site": ["O", "8f", 0.1587, 0.2894, 0.6604]}, "method": {"name": "HSE06 supercell at one k-point, with the atoms held where r²SCAN left them after a search in PBEsol, and corrected for its size", "program": "VASP 6.6.1, with our DFT code for the band gap and the permittivities, and pydefect 0.10.1 for the correction"}, "notes": ["Only the nearest neighbours are listed, so longer bonds may be left out.", "In such a compound of Ta, HSE06's gap may be too wide as well as too narrow, and the levels' depths err with it.", "The remaining notes are on the crystal's structure and ground state.", "Ho is calculated as trivalent, with its 4f electrons held in the core, so their moment and levels are left out. Its PAW file is pslibrary's, regenerated with an added f projector that was set by agreement with VASP.", "The gap in r²SCAN is usually too narrow, but the 4f levels that are left out, above all Pr's and Tb's, can really lie inside a wide gap, and make the real one narrower still.", "The ground state's values with spin–orbit coupling are our DFT code's without it, plus the changes that VASP finds in r²SCAN, since our DFT code can't add it with our PAW files that hold 4f electrons in the core."], "caution": "Some of these results are doubtful; see the notes after them.", "values": {"host_band_gap_eV": 5.72, "stable_charges": [1, -1], "further_charges_may_be_stable": true, "transition_levels": [{"charges": "+1/-1", "above_valence_band_eV": 4.49, "below_conduction_band_eV": 1.23}]}, "structure": {"cell": {"a": 6.963, "b": 10.901, "c": 5.048, "beta": 130.83}, "sites": [["Ho", "4e", 0, 0.1312, 0.25], ["Ta", "4e", 0, 0.6026, 0.25], ["O", "8f", 0.1587, 0.2894, 0.6604], ["O", "8f", 0.2442, 0.4687, 0.2133]], "relaxed_in": "r²SCAN", "starting_structure": "a calculated one from the Materials Project"}, "ground_state": {"method": "r²SCAN", "program": "our DFT code", "energy_above_hull_meV_per_atom": 0, "magnetic_order_without_4f_moments": "none"}, "notes_on_the_results": {"notes": ["Charges from +1 to −3 were calculated, in a supercell of 60 atoms whose images lie 9.8 Å apart. There, at one mean-value k-point, away from Γ, VASP relaxed 20 defect structures with PBEsol, and then, with r²SCAN, the best at each charge that the defect held. A relaxation stops, often at its first step in the second functional, once it is predicted to gain under 4 meV more in the first or 8 meV in the second, and that gain is counted. One that runs out of steps may have up to 50 meV left. The size correction (after Kumagai and Oba) uses a static permittivity of 13 to 29 by axis. Of two sites it is on the one that is lowest at a charge of +1, by 0.16 eV in PBEsol. Its other charges were started only there, and on another site its levels may differ.", "VASP then ran HSE06 on six of the defect's structures and on the perfect cell, with the atoms held. Those are the states that were stable in r²SCAN or might become so, and the hybrid hasn't tested any other charge. The valence-band top is the perfect cell's highest level, moved by r²SCAN's step from its k-point to the true top, and the gap of 5.7 eV is HSE06's by our DFT code. These values leave out spin–orbit coupling, which narrows the ground state's gap by 0.04 eV. The 4f electrons of Ho are held in the core, so any band edge, level or trapping that they would bring is left out.", "The study in r²SCAN has these doubts. A charge more negative than −1 would be unusual for this defect, and isn't counted. Its last electrons may be trapped on the host's atoms beside it. By this method an electron also traps itself in the perfect crystal, by 0.63 eV, so no more than the rest of its depth binds it to the defect. Whether a charge more negative than −1 is stable isn't known, since that turns on an energy that this method can't give. The hybrid ran only on its structures, so a level beside a charge of −2 isn't settled here either.", "As the Fermi level rises through the gap, the defect's charge seems to go from +1 to −1, then −2, then −3. (+1/−1) lies 4.49 eV above the valence-band top and 1.23 eV below the conduction-band bottom. It takes more than one electron at once, but there the charge 0 lies 0.04 eV higher, so near that a negative U isn't shown. (−1/−2) isn't settled, and came out 5.09 eV above the valence-band top and 0.63 eV below the conduction-band bottom. (−2/−3) isn't settled, and came out 5.41 eV above the valence-band top and 0.31 eV below the conduction-band bottom.", "Counting from the valence-band top, the study from r²SCAN's energies, in the same gap, has (+1/0) at 4.23 eV; (0/−1) unsettled at 4.77 eV; (−1/−2) at 5.01 eV; (−2/−3) at 5.34 eV. That study's energy at a charge of 0 isn't plain r²SCAN's, whose self-interaction tends to spread a carrier. The trapped electron's energy is taken from its orbital, as calculated in the same structure without that carrier. Not all of that study's levels are settled.", "At a charge of +1, it has 1 Ta at 2.34 Å, 2 Ho at 2.55 to 2.59 Å and 6 O at 2.74 to 2.81 Å, where O had 1 Ta at 1.86 Å, 2 Ho at 2.28 to 2.34 Å and 6 O at 2.68 to 2.90 Å. At a charge of −1, it has 2 Ta at 2.43 to 2.93 Å, 2 Ho at 2.59 Å and 7 O at 2.78 to 2.92 Å, where O had 2 Ta at 1.86 to 3.07 Å, 2 Ho at 2.28 to 2.34 Å and 7 O at 2.68 to 2.90 Å, and lies 0.3 Å off the site. At a charge of −2, with one unpaired electron and 73% of the atoms' spin on two Ta, it has 2 Ta at 2.42 to 2.92 Å, 2 Ho at 2.58 to 2.62 Å and 7 O at 2.78 to 2.92 Å, where O had 2 Ta at 1.86 to 3.07 Å, 2 Ho at 2.28 to 2.34 Å and 7 O at 2.68 to 2.90 Å, and lies 0.3 Å off the site. At a charge of −3, it has 2 Ta at 2.43 to 2.94 Å, 2 Ho at 2.58 to 2.63 Å and 7 O at 2.79 to 2.91 Å, where O had 2 Ta at 1.86 to 3.07 Å, 2 Ho at 2.28 to 2.34 Å and 7 O at 2.68 to 2.90 Å.", "With self-interaction taken out, the study in r²SCAN traps an electron 1.49 eV from the conduction-band bottom, at a charge of 0. Methods can differ by half an eV or more on such a carrier, even on one structure.", "Another form of this crystal is 3 meV per atom lower, so this one may be unstable to a distortion that this supercell can't hold."], "on_the_method": {"known_error": "Twenty donors' levels were 0.13 eV from measured ones on average, but the eight deeper than 0.1 eV were 0.3 off and the worst 1.2."}}, "run_times": {"this_property": ["Our DFT code, r²SCAN single point (12 atoms, 75 k-points): 6 s on 4 vCPUs (AMD EPYC 9R45).", "Our DFT code, HSE06 single point with band energies (12 atoms, 45 k-points, bands at 4 k-points): 52 s on 16 vCPUs (Intel Xeon).", "Our DFT code, r²SCAN single point with band energies (12 atoms, 147 k-points, bands at 4 k-points): 11 s on 4 vCPUs (Intel Xeon 6975P-C).", "Our DFT code, r²SCAN DFPT Γ-point phonons, permittivity and Born charges with their ground state (12 atoms, 75 k-points, 144-point k-mesh for the field's response in a reduced basis, 672-point k-mesh for the sum of the electric susceptibility): 11 min on 4 vCPUs (Intel Xeon 6975P-C).", "pydefect, finite-size charge corrections, 30 runs: 2 to 4 s each on 4 vCPUs (AMD EPYC), summing to 80 s.", "Its runs, timed or not, include those on the perfect crystal, and the semilocal search for the defect's structures."]}}